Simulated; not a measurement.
{"formula": "MgZn2(AsO4)2", "space_group": "P2_1/c", "property": "effective masses", "method": {"name": "r²SCAN without spin–orbit coupling or phonons, as the bare bands' conductivity masses, averaged over each edge's carriers at 300 K", "program": "The DFT code and BoltzTraP2 26.3.1", "known_error": "We have no test on bands as narrow as its holes', whose masses depend strongly on the functional, and whose real carriers often hop as small polarons, while in our tests the electrons' masses of 12 semiconductors were 8% off HSE06's."}, "notes": ["A carrier's mass is the harmonic mean over directions.", "The distance to the next band is the least at one k-point, among the states within 0.1 eV of the edge.", "Coordinates of k are in the reciprocal axes of the conventional cell.", "The remaining notes are on the crystal's structure and ground state.", "The gap in r²SCAN is typically 20 to 30% too narrow, by our tests."], "structure": {"cell": {"a": 5.296, "b": 8.401, "c": 8.871, "beta": 119.76}, "sites": [["Mg", "2a", 0, 0, 0], ["Zn", "4e", 0.0175, 0.1388, 0.6127], ["As", "4e", 0.3536, 0.6939, 0.3062], ["O", "4e", 0.1762, 0.6278, 0.7436], ["O", "4e", 0.2132, 0.5668, 0.1357], ["O", "4e", 0.2753, 0.6365, 0.4595], ["O", "4e", 0.2847, 0.1982, 0.1155]], "relaxed_in": "r²SCAN", "starting_structure": "a calculated one from the Materials Project"}, "values": {"electron_mass_mₑ": 0.4, "electron_masses_by_direction_mₑ": {"along a": 0.37, "normal to the ab plane": 0.41, "along b": 0.41}, "electron_density_of_states_mass_mₑ": 0.39, "effective_density_of_conduction_states_at_300_K_per_cm3": 6.1e+18, "conduction_bottom_at": "Γ", "distance_to_the_next_conduction_band_eV": 2.11, "hole_mass_mₑ": 4.7, "hole_masses_by_direction_mₑ": {"along b": 2.6, "at 14° from [10−1]": 5.4, "at 18° from [101]": 14}, "hole_density_of_states_mass_mₑ": 8.4, "effective_density_of_valence_states_at_300_K_per_cm3": 6.2e+20, "valence_top_at": "near k = (0.32, 0, −0.23)", "distance_to_the_next_valence_band_eV": 0.0}, "ground_state": {"method": "r²SCAN", "program": "dft", "energy_above_hull_meV_per_atom": 0, "magnetic_order": "none"}, "run_times": {"this_property": ["r²SCAN single point with band energies, 6 runs (26 atoms, 36 k-points): from 11 s (bands at 42 k-points) to 50 s (bands at 288 k-points) on 16 vCPUs, summing to 3.0 min.", "r²SCAN single point with band energies (26 atoms, 36 k-points, bands at 1 k-point): 14 s on 4 vCPUs (AMD EPYC).", "BoltzTraP2, band interpolation and Boltzmann transport (26 atoms, 7 bands, 602 irreducible k-points): 18 s on 4 vCPUs (Intel Xeon).", "Together these used 51 vCPU-minutes."]}}